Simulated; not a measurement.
{"subject": "A step of wet etching: the Si–N bond of Si(OH)₃–NHCH₃, attacked in water by HF, with 3 further water molecules", "context": "The cluster is a free molecule that stands for one site of SiCN, with no lattice to hold it. The etchant is met in dilute HF. Clusters and etchants are crossed systematically, so this needn't be a workable etch, and one step's rate isn't a film's etch rate.", "cluster_smiles": "C[NH:2][Si:1](O)(O)O", "etchant_smiles": "[FH:3]", "numbered_atoms": "1 is the centre, 2 leaves it, and 3 or an atom like it attacks. Protons on N, O, S and halogens are free to move, so the names are of the starting forms.", "total_charge": 0, "method": {"search": "A learned potential (OrbMol-v2), with a correction for the solvent that we fitted to DFT, searched at random for the complexes, intermediates and saddles, with protons passing directly or by way of the other molecules. It kept only paths on which the named etchant breaks the named bond, though a water may bind the centre too, and which leave the cluster's other bonds whole. So an attack by another of the molecules, on another bond or on a capping group may be faster. Most of that search ran on a quicker network that we taught to copy the potential, which then refined the lowest. All structures are closed shells, so no path by way of radicals, or of the solid's own electrons and holes, was searched.", "structures_and_vibrations": "B3LYP-D4 in PySCF, in a C-PCM continuum of water with SMD's radii (but at least 2 Å for metals), then converged the lowest candidates, followed each saddle downhill to both its ends by relaxations in short steps, and gave the vibrations, by differences of its forces. Its basis is def2-SVP on H to F, and def2-TZVP on heavier atoms without the main groups' f functions, with diffuse functions on N, chalcogens and halogens. Every structure, vibration and energy here is from DFT or beyond. ", "energies": "Final energies are single points by PySCF, in the def2-TZVPD basis with density fitting, in SMD's continuum of water at 25 °C, with SMD18's radii for Br and I and at least 2 Å for each metal. Elements past Kr have def2's scalar-relativistic core potentials, and there is no other relativity, no spin–orbit coupling and no counterpoise correction. The second continuum is C-PCM, with 1.2 times the van der Waals radii (1.32 Å for H, and at least 2.4 Å for metals) and no surface tensions. The values in a vacuum are on the same structures. There most ions with two or more negative charges don't bind their last electrons, which only the basis holds in. CCSD(T) is a composite estimate of its basis limit in a vacuum, with ωB97M-V's solvation energy added: Hartree–Fock in quadruple zeta, MP2's correlation extrapolated from triple and quadruple zeta (both by PySCF), and Psi4's DLPNO-CCSD(T) less its local MP2 in triple zeta, with its normal cut-offs, but for a tight one on pairs and looser ones on triples. The bases are jun-cc-pV(n+d)Z for H, B to F and Al to Cl, cc-pwCVnZ for the d block, and aug-cc-pwCVnZ less its highest diffuse shell for the heavier p block, with core potentials from Cu on. The d block's outer cores and the heavier p block's d shells are correlated, and other cores are frozen. On 14 small reactions of ours, the local approximation was 0.014 eV (0.6% of their mean size) from canonical CCSD(T) on average, and at most 0.04 eV (3%), and bound every complex a little too weakly.", "charges_and_bond_orders": "Charges, Wiberg's bond orders (both in intrinsic atomic orbitals) and frontier levels are ωB97M-V's in SMD. Atoms are numbered by their lines in that point's own structure, and angles are in degrees.", "free_energies": "A free energy adds to each method's energy the zero-point and thermal terms of a rigid rotor and harmonic oscillator, with Grimme's free-rotor entropy for soft modes, at 1 mol/L. Each state is the lowest arrangement that was found for it, with no symmetry number or entropy of conformers, so values are for one bond. Changes of conformer and of hydrogen bonds, the moves of protons away from an intermediate's centre or within the reactants' and products' complexes, and a metal's uptake of water are all taken to be fast.", "barriers_and_rates": "The barrier is the largest rise in free energy along the path, from the separate reactants, their complex, or any intermediate that is reached before that rise's top. B3LYP-D4, with estimated thermal terms, judges which minima off the path are so reached. But where such a minimum seemed deep enough to raise the barrier, and its way in lay within about 30 kJ/mol of that top, ωB97M-V at 25 °C settles it for all methods. Every method's barrier is along the path that is lowest by ωB97M-V, which needn't be its own lowest. Rates are Eyring's, with no tunnelling or recrossing. The continuum is that of pure water at 25 °C at every temperature, which is a rough stand-in for a hot or concentrated bath, and its own entropy is counted in the energy. Bringing molecules together costs a gas's entropy here, so a barrier from the separate reactants probably grows too fast with temperature, by roughly 15 kJ/mol in 100 K, and these rates give no reliable activation energy."}, "known_errors": "These calculations missed their check against measurements, in every method. On 31 measured rates of molecules in water, ωB97M-V's barriers are 13 kJ/mol (17%) off on average, which is over a hundredfold in rate. It orders 49 of 53 clearly different pairs of molecules' rates rightly, but its differences are about as far off as the measured ones are large. Against 19 etch rates of Si, Ge and their compounds, each taken as one site's barrier, it's 27 kJ/mol (30%) off, and orders only 16 of 21 clear pairs rightly, so it doesn't predict selectivities. Its 22 activation energies are 30 kJ/mol (51%) too low on average. No molecule tested an oxidation, fluoride's attack on Si, or any bond of Si or Ge but Si–O, and nothing tested HfO₂, ZrO₂, a low-k film or any III–V compound but AlN. For Si–N bonds, ωB97M-V's barriers are 38 kJ/mol (40%) too low on average against six etch rates of silicon nitride, and they wrongly make it faster than silica in dilute HF. In our own tests, three new searches in place of the one, with an earlier and less thorough way of following them up, moved 102 barriers by 4 kJ/mol (6%) on average, 13 of them by over 10, and by at most 26. Converging and vibrating the structures again in a triple-zeta basis on every atom moved 21 smaller cases' barriers by 1.2 kJ/mol (1.4%) on average, and by at most 4. The forces leave out the grid's response. Adding it, on a finer grid, moved 34 structures' free energies by 0.3 kJ/mol on average (0.4% of a typical barrier), and by at most 3.", "separate_reactants": {"about": "The zero of every level is the cluster alone at 1 mol/L, and the etchant together with its waters at 1 mol/L, each in the continuum.", "cluster": {"centre": "Si3", "centre's_charge": 1.91, "centre's_neighbours": [{"atoms": "Si3–N2", "group": "NH(C), which leaves", "length_ang": 1.69, "bond_order": 0.82, "charge": -0.9, "hydrogen_bonds_accepted": 0}, {"atoms": "Si3–O4", "group": "OH", "length_ang": 1.644, "bond_order": 0.73, "charge": -0.92, "hydrogen_bonds_accepted": 0, "angle_from_the_leaving_atom": 107}, {"atoms": "Si3–O5", "group": "OH", "length_ang": 1.65, "bond_order": 0.72, "charge": -0.92, "hydrogen_bonds_accepted": 0, "angle_from_the_leaving_atom": 118}, {"atoms": "Si3–O6", "group": "OH", "length_ang": 1.647, "bond_order": 0.74, "charge": -0.92, "hydrogen_bonds_accepted": 0, "angle_from_the_leaving_atom": 109}], "highest_filled_eV": -9.259, "lowest_empty_eV": 0.706}, "etchant_with_its_waters": {"molecules": "HF + 3 H₂O", "highest_filled_eV": -11.694}}, "mechanism": "associative: the centre takes a new group, and the bond breaks afterwards", "lowest_path_found": [{"point": "the reactants' complex", "molecules": "SiCH₈NO₃⁺ + F⁻ + 3 H₂O", "free_energy_at_25_C_kJ_per_mol": {"ωB97M-V": -7.4, "PBE0-D3(BJ)": -13.7, "r²SCAN-D4": -19.8, "LC-ωPBE-D3(BJ)": -8.9, "CCSD(T)": -3.2, "ωB97M-V in C-PCM": -6.6}, "energy_without_thermal_terms_by_ωB97M-V_kJ_per_mol": -77.0, "centre": "Si3", "centre's_charge": 1.93, "centre's_neighbours": [{"atoms": "Si3–N2", "group": "NH₂(C), which leaves", "length_ang": 1.838, "bond_order": 0.52, "charge": -0.67, "hydrogen_bonds_accepted": 0}, {"atoms": "Si3–O4", "group": "OH", "length_ang": 1.623, "bond_order": 0.79, "charge": -0.9, "hydrogen_bonds_accepted": 0, "angle_from_the_leaving_atom": 107}, {"atoms": "Si3–O5", "group": "OH", "length_ang": 1.61, "bond_order": 0.82, "charge": -0.93, "hydrogen_bonds_accepted": 0, "angle_from_the_leaving_atom": 105}, {"atoms": "Si3–O6", "group": "OH", "length_ang": 1.601, "bond_order": 0.85, "charge": -0.95, "hydrogen_bonds_accepted": 0, "angle_from_the_leaving_atom": 106}]}, {"point": "saddle 1", "what": "Between the two ends of its descents, Si3–F7 forms.", "unstable_mode_per_cm": "129i", "that_mode_mostly_changes": ["Si3–F7"], "free_energy_at_25_C_kJ_per_mol": {"ωB97M-V": 0.0, "PBE0-D3(BJ)": 4.1, "r²SCAN-D4": -8.2, "LC-ωPBE-D3(BJ)": 3.6, "CCSD(T)": 4.9, "ωB97M-V in C-PCM": 1.6}, "energy_without_thermal_terms_by_ωB97M-V_kJ_per_mol": -71.9, "centre": "Si3", "centre's_charge": 1.89, "centre's_neighbours": [{"atoms": "Si3–N2", "group": "NH₂(C), which leaves", "length_ang": 1.87, "bond_order": 0.5, "charge": -0.63, "hydrogen_bonds_accepted": 0}, {"atoms": "Si3–O4", "group": "OH", "length_ang": 1.623, "bond_order": 0.79, "charge": -0.92, "hydrogen_bonds_accepted": 0, "angle_from_the_leaving_atom": 96}, {"atoms": "Si3–O5", "group": "OH", "length_ang": 1.623, "bond_order": 0.79, "charge": -0.92, "hydrogen_bonds_accepted": 0, "angle_from_the_leaving_atom": 96}, {"atoms": "Si3–O6", "group": "OH", "length_ang": 1.625, "bond_order": 0.79, "charge": -0.93, "hydrogen_bonds_accepted": 0, "angle_from_the_leaving_atom": 95}, {"atoms": "Si3–F7", "group": "F", "length_ang": 2.411, "bond_order": 0.17, "charge": -0.64, "hydrogen_bonds_accepted": 3, "angle_from_the_leaving_atom": 179}]}, {"point": "intermediate 1", "what": "an adduct", "molecules": "SiCH₈NO₃F + 3 H₂O", "free_energy_at_25_C_kJ_per_mol": {"ωB97M-V": -54.2, "PBE0-D3(BJ)": -47.8, "r²SCAN-D4": -54.3, "LC-ωPBE-D3(BJ)": -51.2, "CCSD(T)": -56.9, "ωB97M-V in C-PCM": -50.5}, "energy_without_thermal_terms_by_ωB97M-V_kJ_per_mol": -128.5, "centre": "Si3", "centre's_charge": 1.91, "centre's_neighbours": [{"atoms": "Si3–N2", "group": "NH₂(C), which leaves", "length_ang": 1.949, "bond_order": 0.43, "charge": -0.62, "hydrogen_bonds_accepted": 0}, {"atoms": "Si3–O4", "group": "OH", "length_ang": 1.676, "bond_order": 0.68, "charge": -0.88, "hydrogen_bonds_accepted": 1, "angle_from_the_leaving_atom": 88}, {"atoms": "Si3–O5", "group": "OH", "length_ang": 1.675, "bond_order": 0.69, "charge": -0.89, "hydrogen_bonds_accepted": 1, "angle_from_the_leaving_atom": 86}, {"atoms": "Si3–O6", "group": "OH", "length_ang": 1.665, "bond_order": 0.71, "charge": -0.92, "hydrogen_bonds_accepted": 0, "angle_from_the_leaving_atom": 88}, {"atoms": "Si3–F7", "group": "F", "length_ang": 1.711, "bond_order": 0.51, "charge": -0.64, "hydrogen_bonds_accepted": 0, "angle_from_the_leaving_atom": 179}]}, {"point": "saddle 2", "what": "Between the two ends of its descents, Si3–N2 breaks.", "unstable_mode_per_cm": "90i", "that_mode_mostly_changes": ["N2–Si3"], "free_energy_at_25_C_kJ_per_mol": {"ωB97M-V": -33.1, "PBE0-D3(BJ)": -25.9, "r²SCAN-D4": -35.0, "LC-ωPBE-D3(BJ)": -23.8, "CCSD(T)": -35.9, "ωB97M-V in C-PCM": -30.3}, "energy_without_thermal_terms_by_ωB97M-V_kJ_per_mol": -94.0, "centre": "Si3", "centre's_charge": 1.97, "centre's_neighbours": [{"atoms": "Si3–N2", "group": "NH₂(C), which leaves", "length_ang": 2.821, "bond_order": 0.1, "charge": -0.68, "hydrogen_bonds_accepted": 0}, {"atoms": "Si3–O4", "group": "OH", "length_ang": 1.644, "bond_order": 0.73, "charge": -0.92, "hydrogen_bonds_accepted": 0, "angle_from_the_leaving_atom": 76}, {"atoms": "Si3–O5", "group": "OH", "length_ang": 1.622, "bond_order": 0.78, "charge": -0.94, "hydrogen_bonds_accepted": 0, "angle_from_the_leaving_atom": 81}, {"atoms": "Si3–O6", "group": "OH", "length_ang": 1.62, "bond_order": 0.79, "charge": -0.94, "hydrogen_bonds_accepted": 0, "angle_from_the_leaving_atom": 82}, {"atoms": "Si3–F7", "group": "F", "length_ang": 1.63, "bond_order": 0.58, "charge": -0.61, "hydrogen_bonds_accepted": 0, "angle_from_the_leaving_atom": 174}]}, {"point": "the products' complex", "molecules": "SiH₂O₃F⁻ + CH₆N⁺ + 3 H₂O", "free_energy_at_25_C_kJ_per_mol": {"ωB97M-V": -63.7, "PBE0-D3(BJ)": -67.6, "r²SCAN-D4": -74.8, "LC-ωPBE-D3(BJ)": -61.3, "CCSD(T)": -65.4, "ωB97M-V in C-PCM": -61.1}, "energy_without_thermal_terms_by_ωB97M-V_kJ_per_mol": -129.5, "centre": "Si3", "centre's_charge": 1.93, "centre's_neighbours": [{"atoms": "Si3–N2", "group": "NH₃(C), which leaves", "length_ang": 3.737, "bond_order": 0, "charge": -0.48, "hydrogen_bonds_accepted": 0}, {"atoms": "Si3–O4", "group": "OH", "length_ang": 1.652, "bond_order": 0.72, "charge": -0.93, "hydrogen_bonds_accepted": 0}, {"atoms": "Si3–O5", "group": "OH", "length_ang": 1.634, "bond_order": 0.75, "charge": -0.96, "hydrogen_bonds_accepted": 0}, {"atoms": "Si3–O6", "group": "O", "length_ang": 1.578, "bond_order": 0.98, "charge": -1.09, "hydrogen_bonds_accepted": 2}, {"atoms": "Si3–F7", "group": "F", "length_ang": 1.639, "bond_order": 0.58, "charge": -0.61, "hydrogen_bonds_accepted": 0}]}], "barrier": {"at_25_C_kJ_per_mol": {"ωB97M-V": 21.0, "PBE0-D3(BJ)": 21.9, "r²SCAN-D4": 19.4, "LC-ωPBE-D3(BJ)": 27.4, "CCSD(T)": 21.0, "ωB97M-V in C-PCM": 20.2}, "range_over_the_methods_kJ_per_mol": 8.0, "that_range_as_percent_of_ωB97M-V's_barrier": 38, "by_ωB97M-V_it_runs": "from intermediate 1 to saddle 2", "its_parts_by_ωB97M-V_kJ_per_mol": {"energy_in_a_vacuum": 95.8, "the_continuum": -61.4, "zero_point_energy": -10.5, "thermal_enthalpy": 1.4, "minus_T_times_entropy": -4.3}, "the_same_rise_by_the_structures'_B3LYP-D4_kJ_per_mol": 17.7}, "rates": [{"celsius": 25, "barrier_by_ωB97M-V_kJ_per_mol": 21.0, "log10_of_the_rate_per_second_with_1_mol_per_L_of_etchant": {"ωB97M-V": 9.1, "PBE0-D3(BJ)": 9.0, "r²SCAN-D4": 9.4, "LC-ωPBE-D3(BJ)": 8.0, "CCSD(T)": 9.1, "ωB97M-V in C-PCM": 9.3}}, {"celsius": 80, "barrier_by_ωB97M-V_kJ_per_mol": 20.3, "log10_of_the_rate_per_second_with_1_mol_per_L_of_etchant": {"ωB97M-V": 9.9, "PBE0-D3(BJ)": 9.7, "r²SCAN-D4": 10.1, "LC-ωPBE-D3(BJ)": 8.9, "CCSD(T)": 9.9, "ωB97M-V in C-PCM": 10.0}}], "net_reaction": {"about": "That bond's reaction with the neutral reagent, between separate molecules in the continuum with no explicit water, each at 1 mol/L but for water, which is pure. Against eight measured equilibria, ωB97M-V's net reactions are 28 kJ/mol (109%) too favourable for the four in which HF replaces a borate's OH, and 6 (47%) off on average for the rest. Against the NBS tables (Wagman et al., J. Phys. Chem. Ref. Data 11, Suppl. 2, 1982), ωB97M-V in SMD hydrates a lone HF 14 kJ/mol (43%) too weakly, and a water 4 kJ/mol (16%) too strongly, which by itself makes the side with HF too high.", "smiles": "CN[Si](O)(O)O + F >> CN + O[Si](O)(O)F", "free_energy_at_25_C_kJ_per_mol": {"ωB97M-V": -85.4, "PBE0-D3(BJ)": -81.9, "r²SCAN-D4": -90.6, "LC-ωPBE-D3(BJ)": -80.7, "CCSD(T)": -86.3, "ωB97M-V in C-PCM": -82.7}, "energy_without_thermal_terms_by_ωB97M-V_kJ_per_mol": -81.5}, "starts_in_the_search": 10422, "series": ["Si(OH)₃ bound to N, in which what changes is the group that leaves", "Si(OH)₃–NHCH₃ with each etchant"], "structures_ang": {"the separate cluster": ["C -0.299 1.884 -0.171", "N -0.556 0.583 0.443", "Si 0.152 -0.886 -0.002", "O -0.042 -1.040 -1.627", "O 1.776 -1.067 0.225", "O -0.544 -2.091 0.879", "H 0.009 1.751 -1.219", "H 0.500 2.450 0.342", "H -1.209 2.506 -0.171", "H -0.964 0.646 1.374", "H 0.567 -1.616 -2.111", "H 2.122 -0.992 1.127", "H -1.512 -2.130 0.911"], "the reactants' complex": ["C 1.793 0.608 -2.238", "N 0.568 0.926 -1.444", "Si -0.708 -0.392 -1.331", "O -1.231 -0.687 -2.839", "O -1.940 0.288 -0.549", "O 0.024 -1.657 -0.678", "F 1.186 -1.475 1.486", "O -0.831 -1.369 3.130", "O -1.597 0.944 1.986", "O 1.171 1.168 1.297", "H 2.285 -0.266 -1.796", "H 2.472 1.469 -2.211", "H 1.511 0.390 -3.275", "H 0.853 1.154 -0.455", "H -0.730 -1.277 -3.421", "H -1.860 0.548 0.417", "H 0.519 -1.607 0.228", "H 1.286 0.194 1.445", "H -1.416 -2.117 2.940", "H -0.047 -1.487 2.523", "H -1.427 0.099 2.485", "H -2.297 1.414 2.463", "H 0.274 1.345 1.646", "H 0.143 1.788 -1.810"], "saddle 1": ["C 1.935 -2.279 1.539", "N 1.871 -0.791 1.445", "Si 0.515 -0.047 0.394", "O 0.958 -0.759 -0.996", "O -0.723 -0.663 1.244", "O 0.958 1.493 0.661", "F -1.225 0.939 -0.953", "O -0.547 -0.161 -3.187", "O -0.612 3.402 -0.489", "O -3.218 -0.160 0.268", "H 2.773 -2.567 2.186", "H 2.080 -2.693 0.535", "H 0.994 -2.650 1.960", "H 1.793 -0.404 2.394", "H 0.478 -0.584 -1.843", "H -1.661 -0.549 0.949", "H 0.433 2.251 0.300", "H 2.775 -0.444 1.101", "H -0.125 0.467 -3.793", "H -0.957 0.394 -2.474", "H -1.230 3.820 0.130", "H -1.048 2.555 -0.766", "H -3.589 -0.896 -0.242", "H -2.627 0.326 -0.362"], "intermediate 1": ["C 2.084 -0.070 0.425", "N 0.846 -0.585 -0.209", "Si 0.045 0.417 -1.676", "O -0.099 1.715 -0.625", "O -1.143 -0.764 -1.692", "O 1.456 0.165 -2.523", "F -0.686 1.285 -2.957", "O -0.646 1.749 2.071", "O -2.161 -2.350 0.407", "O -0.838 -0.944 2.448", "H 2.871 0.024 -0.332", "H 2.415 -0.758 1.215", "H 1.882 0.914 0.863", "H 1.031 -1.530 -0.560", "H -1.835 -1.837 -0.363", "H -1.826 -0.637 -2.366", "H 1.465 0.554 -3.410", "H 0.143 -0.721 0.531", "H -0.484 2.509 -1.026", "H -1.501 2.193 2.178", "H -0.775 0.043 2.389", "H -1.722 -1.916 1.169", "H -0.465 1.770 1.101", "H -0.054 -1.228 2.942"], "saddle 2": ["C 2.233 -0.475 -0.696", "N 0.794 -0.747 -0.604", "Si -0.934 1.005 -1.982", "O -0.027 0.336 -3.177", "O -0.183 2.080 -1.027", "O -2.069 0.067 -1.305", "F -1.852 1.980 -2.912", "O -0.628 -0.361 2.805", "O 0.602 1.777 1.516", "O -1.902 -1.674 0.721", "H 2.418 0.593 -0.511", "H 2.844 -1.058 0.017", "H 2.591 -0.703 -1.712", "H 0.469 -0.572 0.347", "H 0.190 1.025 2.002", "H 0.110 1.869 -0.100", "H -1.908 -0.571 -0.561", "H 0.609 -1.737 -0.780", "H 0.604 -0.322 -2.850", "H 0.012 -0.935 3.257", "H 1.555 1.603 1.549", "H -2.810 -1.883 0.986", "H -1.224 -0.054 3.507", "H -1.496 -1.244 1.509"], "the products' complex": ["C 1.807 -1.171 -1.167", "N 0.538 -1.613 -0.547", "Si 0.633 1.169 1.946", "O 2.079 1.149 2.743", "O 0.943 2.115 0.650", "O -0.027 -0.236 1.663", "F -0.360 2.044 2.912", "O -1.914 -0.482 -1.580", "O -2.574 -0.483 1.033", "O -0.377 1.783 -1.676", "H 2.631 -1.354 -0.467", "H 1.980 -1.726 -2.098", "H 1.737 -0.098 -1.382", "H -0.277 -1.419 -1.155", "H 2.136 0.601 3.539", "H 0.548 -2.619 -0.349", "H 0.347 -1.089 0.373", "H -2.655 -0.621 -2.188", "H -2.297 -0.479 -0.661", "H -0.948 0.975 -1.695", "H -1.621 -0.351 1.333", "H -3.049 0.306 1.331", "H 0.286 1.636 -2.368", "H 0.434 1.961 -0.190"]}, "run_times": ["search by a learned potential (OrbMol-v2) plus a model of solvation (24 atoms): 697 s on 32 vCPUs (AMD EPYC).", "convergence of saddles, with the descents to their ends, by B3LYP-D4 in C-PCM water, in PySCF, 2 runs (24 atoms): 489 to 600 s each on 8 vCPUs (AMD EPYC).", "relaxation of the lowest candidates by B3LYP-D4 in C-PCM water, in PySCF, 3 runs (24 atoms): 270 to 379 s each on 8 vCPUs (AMD EPYC, Intel Xeon).", "vibrations by B3LYP-D4 in C-PCM water, in PySCF, 5 runs (24 atoms): 427 to 578 s each on 16 vCPUs (AMD EPYC).", "search by a learned potential (OrbMol-v2) plus a model of solvation, 2 runs (11 to 13 atoms): 145 to 238 s each on 16 vCPUs (AMD EPYC).", "relaxation of the lowest candidates by B3LYP-D4 in C-PCM water, in PySCF, 5 runs (2 to 13 atoms): 12 to 163 s each on 4 vCPUs (AMD EPYC).", "vibrations by B3LYP-D4 in C-PCM water, in PySCF, 5 runs (2 to 13 atoms): 7 to 278 s each on 4 vCPUs (AMD EPYC).", "search by a learned potential (OrbMol-v2) plus a model of solvation, 3 runs (2 to 8 atoms): 11 to 142 s each on 4 vCPUs (AMD EPYC).", "def2-TZVPD single points in PySCF, in four functionals in SMD water, and in ωB97M-V also in C-PCM and a vacuum, 10 runs (2 to 24 atoms): 11 to 700 s each on 4 vCPUs (AMD EPYC, Intel Xeon)."]}